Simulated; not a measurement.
{"formula": "Mg2MnTa2O8", "space_group": "C2/c", "property": "magnetic ground state among collinear orders", "method": {"name": "r²SCAN+U (U = 1.7 eV on Mn)", "program": "dft", "known_error": "On oxides and halides with a U in our tests, it told rightly whether a magnet has a net moment or is an antiferromagnet in 158 of 184, missed measured ordered moments by 0.3 μB on average, and gave an order to 10 of 11 that really have none. Its competing phases and elements may have used one too. Put on one zero, their energies agreed within 0.13 meV per atom in nine of ten, but about one magnetic run in fifty ended in another state."}, "notes": ["The moments are spins alone, and a site's is that within a sphere whose radius is about 0.4 of its atom's shortest bond.", "The values with spin–orbit coupling rest on a further run, with no atom moved and the spins started along c. All the others leave it out.", "In our tests on oxides of divalent Mn or Ni, the gap in r²SCAN with a U was mostly too narrow, by up to 1.8 eV."], "caution": "Some of these results are doubtful; see the notes after them.", "values": {"magnetic_order": "antiferromagnetic", "kind_of_order_is_decided_in_this_method": true, "net_moment_μB_per_formula_unit": 0.0, "site_moments_μB": {"Mn": [4.22, -4.22]}, "with_spin_orbit": {"sizes_of_spin_moments_μB": {"Mn": 4.22}}, "without_it_on_the_same_k_points": {"sizes_of_spin_moments_μB": {"Mn": 4.22}}, "list_of_orders": [{"order": "spins opposed in all of the Mn–Mn pairs at 3.21 Å, none at 4.82 Å and half at 10.01 Å", "energy_meV_per_magnetic_atom": -4.1}, {"order": "the ground state's order (spins opposed in all of the Mn–Mn pairs at 3.21 Å, all at 4.82 Å and all at 10.01 Å)", "energy_meV_per_magnetic_atom": -4.1}, {"order": "spins opposed in all of the Mn–Mn pairs at 3.21 Å, all at 4.82 Å and none at 10.01 Å", "energy_meV_per_magnetic_atom": -4.0}, {"order": "spins opposed in half of the Mn–Mn pairs at 3.21 Å, half at 4.82 Å and half at 10.01 Å", "energy_meV_per_magnetic_atom": -2.7}, {"order": "parallel spins", "energy_meV_per_magnetic_atom": 0}]}, "structure": {"cell": {"a": 19.24, "b": 5.971, "c": 5.169, "beta": 90.33}, "sites": [["Mg", "8f", 0.2284, 0.1414, 0.2458], ["Mn", "4e", 0, 0.1592, 0.25], ["Ta", "8f", 0.1181, 0.3342, 0.7415], ["O", "8f", 0.0611, 0.126, 0.5934], ["O", "8f", 0.0734, 0.394, 0.0726], ["O", "8f", 0.1876, 0.3954, 0.4541], ["O", "8f", 0.1921, 0.1462, 0.8816]], "relaxed_in": "r²SCAN+U (U = 1.7 eV on Mn)", "starting_structure": "a calculated one from the Materials Project"}, "ground_state": {"method": "r²SCAN+U", "program": "dft", "energy_above_hull_meV_per_atom": 9}, "notes_on_the_results": {"notes": ["By their coarse meshes of k-points, the list's energies can be several meV off.", "Spins are opposed in all of the Mn–Mn pairs at 3.21 Å. The spins form alternating (001) layers, 2.6 Å apart.", "This is the lowest state found from nine collinear starts. The list's distances and energies, per Mn, are from rougher runs with fewer k-points, on the structure relaxed from parallel spins. With the full k-points, and relaxed only where that promised a gain, this state lies 4.1 meV per Mn below parallel spins. Relaxing this order promised next to no gain, so its structure is the one to which the parallel start relaxed. The list leaves out further states, from −2.7 up."]}}